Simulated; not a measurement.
{"formula": "Li8TaNb7O24", "space_group": "R3", "property": "core-level shift in X-ray photoemission", "of": {"line": "Ta 4f", "reference": "tantalum, in space group 229"}, "method": {"name": "r²SCAN without spin–orbit coupling, with a core electron taken out of one atom in a supercell of 80 atoms, and the valence electrons relaxed (ΔSCF). Our own script subtracts the reference crystal's result", "program": "VASP 6.6.1, with our DFT code and pydefect 0.10.1 for a charged supercell's images", "known_error": "In our tests on 16 lines of oxides with a gap, 11 shifts were 0.4 to 1.5 eV above the measured ones, by 1.1 on average, and the others, which were Ti's and those of the narrow-gap Bi₂O₂Se, were up to 0.8 below them."}, "notes": ["The hole leaves the supercell charged. The screening part includes a correction of +0.45 eV for its periodic images, with the electrons' permittivity of 4.7 to 4.9 that our DFT code gives in r²SCAN.", "Counted from the valence band's top, as the known error's measurements of such crystals are too, a shift tells as much of that top as of the atom's charge. Counted from the Fermi level, as most spectra are, the line would lie higher by up to that top's real distance from the conduction band. The top is r²SCAN's, whose error differs between kinds of state, so a small shift between two crystals with unlike tops may be the functional's.", "A positive shift is a higher binding energy than the reference's. The initial-state part is from the level's depth in the ground state, and the screening part is positive where the hole is screened less well than in the reference. Satellites, vibrations and surfaces are left out.", "The level's depth is from the crystal's own cell, and the screening part from two runs of the supercell with the same settings, with the hole and without. There the hole's atom is a species of its own, and the others may have softer PAW files.", "The reference was calculated at its measured structure.", "The remaining notes are on the crystal's structure and ground state.", "In a wide-gap oxide of Ti, V, Nb, Ta, Mo or W, the gap in r²SCAN is typically 0 to 15% below the measured edge of absorption, by our tests."], "values": {"binding_energy_from_the_valence_band_top_eV": 23.08, "binding_energy_shift_eV": 1.48, "initial_state_part_eV": -0.37, "screening_part_eV": 1.85, "counted_from": "the valence band's top", "reference_counted_from": "the Fermi level"}, "structure": {"cell": {"a": 10.274, "c": 13.874}, "sites": [["Li", "3a", 0, 0, 0], ["Li", "3a", 0, 0, 0.4978], ["Li", "9b", 0.0001, 0.4999, 0.4984], ["Li", "9b", 0.1666, 0.8326, 0.3323], ["Ta", "3a", 0, 0, 0.7836], ["Nb", "3a", 0, 0, 0.2802], ["Nb", "9b", 0.0021, 0.5017, 0.281], ["Nb", "9b", 0.1666, 0.8334, 0.1135], ["O", "9b", 0.0222, 0.1717, 0.2171], ["O", "9b", 0.022, 0.3508, 0.7168], ["O", "9b", 0.0225, 0.6721, 0.2174], ["O", "9b", 0.0237, 0.8515, 0.7173], ["O", "9b", 0.1494, 0.4777, 0.217], ["O", "9b", 0.1497, 0.6719, 0.7173], ["O", "9b", 0.1616, 0.0185, 0.8834], ["O", "9b", 0.1615, 0.1445, 0.3839]], "relaxed_in": "r²SCAN", "starting_structure": "an ordered model of a disordered alloy, made by putting other elements into a structure from the Materials Project or the Crystallography Open Database and relaxing it with the learned potential PET-OMat"}, "ground_state": {"method": "r²SCAN", "program": "our DFT code", "energy_above_hull_meV_per_atom": 0, "magnetic_order": "none"}, "run_times": {"this_property": ["Our DFT code, r²SCAN DFPT permittivity and Born charges with their ground state (40 atoms, 3×3×3 k-mesh, further k-points of its own for the field's response): 30 s on 16 vCPUs (AMD EPYC).", "pydefect, image-charge correction: 2 s on 4 vCPUs (Intel Xeon).", "Its runs, timed or not, include those on its reference."]}}